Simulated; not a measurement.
{"formula": "SrScOsO6", "space_group": "P312", "property": "Bader charges", "method": {"name": "r²SCAN, with Bader's analysis of the density", "program": "our DFT code", "known_error": "In our tests on over 100 crystals, our DFT code's and VASP's mean charges of an element differed by 0.01 e in the median, and by about 0.3 e at most, in perchlorates, where our DFT code's match a calculation with all the electrons."}, "notes": ["Sites are numbered by element in the order of the structure's list, and are given only where an element's atoms differ by 0.05 e or more.", "A range is over the atoms of one site, which the magnetic order or its distortion makes unlike.", "A Bader charge is not an oxidation state: in a salt it's usually smaller, and in an alloy it also counts how the atoms share the space.", "Our own script averages the atoms' charges, and gives any maximum of the density on a bond between two like atoms of a non-metal or metalloid to those atoms.", "The values leave out spin–orbit coupling.", "The remaining notes are on the crystal's structure and ground state.", "The magnetic orders were compared without spin–orbit coupling, which is strong on Os, and can change which is lowest.", "r²SCAN can choose the wrong magnetic order, or give one to a crystal that really has none."], "caution": "The crystal's structure or ground state is in some doubt; see the notes after the results.", "values": {"mean_charges_e": {"Sr": 1.71, "Sc": 2.09, "Os": 2.78, "O": -1.1}, "charges_of_unlike_sites_e": {"O": {"from": -1.13, "to": -1.07}}, "mean_basin_volumes_Å3": {"Sr": 17.8, "Sc": 8.4, "Os": 9.4, "O": 15.5}}, "structure": {"cell": {"a": 5.299, "c": 5.277}, "sites": [["Sr", "1a", 0, 0, 0], ["Sc", "1d", "1/3", "2/3", 0.5], ["Os", "1f", "2/3", "1/3", 0.5], ["O", "6l", 0.388, 0.029, 0.7028]], "relaxed_in": "r²SCAN", "starting_structure": "a calculated one from the Alexandria database"}, "ground_state": {"method": "r²SCAN", "program": "our DFT code", "energy_above_hull_meV_per_atom": 47, "magnetic_order": "ferromagnetic", "kind_of_order_is_decided_in_this_method": false}, "notes_on_the_results": {"notes": ["The remaining notes are on the crystal's structure and ground state.", "The magnetic order is undecided, since the lowest states are too close to rank with confidence.", "A distortion to a lower symmetry strains the crystal by up to 0.9% and shifts atoms by up to 0.03 Å, which is averaged out in the structure that is given.", "Without a U, the gap in r²SCAN of a compound with moments on an open d shell can be several times too narrow."]}, "run_times": {"this_property": ["Our DFT code, r²SCAN single point with Bader charges (9 atoms, 672 k-points, spin-polarised): 60 s on 16 vCPUs (Intel Xeon)."]}}